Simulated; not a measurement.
{"formula": "K8SrTe6", "space_group": "I-42m", "property": "optical response and colour of a metal", "method": {"name": "r²SCAN+rVV10", "program": "dft", "known_error": "In our tests on 21 metals, its reflectance near 633 nm missed the measured one by 4 percentage points in the median, but by 19 to 28 in copper, TiN and AuAl₂, and in an earlier test by 38 in VN."}, "notes": ["The spectrum is that of independent particles, without local fields or spin–orbit coupling. The free electrons' damping isn't calculated, but taken as 0.1 eV. The transitions between bands are smeared by 0.1 eV, and their lifetimes, which would smooth peaks and dips, are left out.", "A reflectance is a flat surface's at normal incidence, and the colour is that of its mirror reflection in daylight. They and ε are means over polarisations. The film is free-standing and has that mean ε, and the sunlight is AM1.5G. The sphere is far smaller than the wavelength, and a value for a range is a mean over photon energy. The dip is the lowest clear local minimum from 390 to 750 nm, and its place is only rough.", "The lowest plasmon is taken as the first energy at which ε₁ rises through zero with an ε₂ under 2, or under 5 if that zero is sharp. The strongest peak of energy loss can lie far higher."], "caution": "Some of these results are doubtful; see the notes after them.", "structure": {"cell": {"a": 13.549, "c": 6.093}, "sites": [["K", "16j", 0.089, 0.2759, 0.2628], ["Sr", "2a", 0, 0, 0], ["Te", "4c", 0, 0.5, 0], ["Te", "8i", 0.152, 0.152, 0.766]], "relaxed_in": "r²SCAN+rVV10", "starting_structure": "a calculated one from the Materials Project"}, "values": {"unscreened_plasma_energy_of_free_electrons_eV": 2.23, "least_unscreened_plasma_energy_over_polarisations_eV": 0.34, "polarisation_of_plasmon_and_onset": "along c", "lowest_plasmon_eV": 1.86, "interband_onset_eV": null, "width_of_clear_window_above_plasmon_eV": 1.73, "reflectance_percent": {"450 nm": 14, "550 nm": 10, "633 nm": 10, "650 nm": 13}, "permittivity_at_633_nm": {"ε1": 3.3, "ε2": 0.08}, "dip_in_reflectance": {"wavelength_nm": 600, "reflectance_percent": 9}, "interband_ε2": {"0.5 eV": 1.1, "0.75 eV": 0.43, "1 eV": 0.11, "1.25 eV": 0.04, "1.5 eV": 0.02, "2 eV": 0.01, "3 eV": 0.33, "5 eV": 6.7}, "colour_CIELAB": {"L*": 39, "a*": 3, "b*": -9, "C*": 9}, "sunlight_absorbed_by_an_opaque_piece_percent": 74, "daylight_through_a_10_nm_film_percent": 97, "width_of_hyperbolic_range_eV": 1.5, "absorption_of_a_small_sphere_in_water_um2_per_um3": {"400 to 700 nm": 0.71, "700 to 1350 nm": 15}, "mean_interband_ε2_from_800_to_2500_nm": 0.27}, "ground_state": {"method": "r²SCAN+rVV10", "program": "dft", "energy_above_hull_meV_per_atom": 17, "magnetic_order": "none"}, "notes_on_the_results": {"notes": ["The free electrons' plasma energy is 2.23 eV (0.3 across c and 3.8 along c). The plasmon is given for light polarised along c, where the crystal conducts best. With the transitions between bands, the lowest plasmon lies at 1.86 eV, where that polarisation's ε₁ rises through zero and ε₂, with the free electrons' part, is 0.26. By axis, the lowest plasmons are: none under 8 eV across c and 1.86 eV along c.", "Up to 8 eV, the mean ε₂ of the transitions between bands has local peaks of 7.0 at 4.7 eV and 6.1 at 6.1 eV. For light polarised along c, the ε₂ of the transitions between bands is already over 1 at 0.3 eV, the lowest energy that is looked at, so no onset is given. But it falls under 1 higher up. Counting only energies below 5 eV, it stays there longest from 0.61 eV, and that stretch ends at 3.59 eV. It stays under 1 from the plasmon up to 3.59 eV, which is a clear window of 1.73 eV.", "At 633 nm, by axis, ε is 4.8 + 0.01i across c and 0.50 + 0.22i along c. Depending on the polarisation, it reflects 14% across c and 3% along c, a contrast of 11 points.", "Between 0.5 and 5 eV, a small sphere of it in water absorbs with its most prominent peak at 1.41 eV, where its cross-section for each volume is 85 μm² per μm³ and ε is −3.5 + 0.59i for the polarisation that absorbs most. The sphere's plasmon needs ε₁ near −3.5 and a small ε₂.", "From 0.3 eV, the lowest energy that is looked at, to 1.80 eV the crystal is hyperbolic: ε₁ is negative for one polarisation and positive for another, and in both larger in size than ε₂. The loss matters least at 1.01 eV, where ε is 4.0 + 0.07i across c and −11 + 1.6i along c. Its upper end is set by the negative ε₁, and just beyond it ε is −0.28 + 0.28i along c.", "Its free electrons move almost only along one direction. Such a metal often opens a gap by a Peierls distortion, which needs a larger cell or less symmetry than the relaxation allows.", "The remaining notes are on the crystal's structure and ground state.", "Spin–orbit coupling takes the ground state's density of states at the Fermi level from 0.26 to 0.11 per eV per atom."]}, "run_times": {"this_property": ["r²SCAN+rVV10 single point with independent-particle optics (15 atoms, 81 k-points, 241 bands, k·p interpolation between the k-points): 9.8 min on 4 vCPUs (Intel Xeon)."]}}